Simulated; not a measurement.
{"formula": "MnCr2SnO6", "space_group": "R3", "property": "dielectric response", "method": {"name": "r²SCAN+U (U = 1.7 eV on Mn and 1 eV on Cr) finite displacements for the vibrations and the Born charges, by forces and Berry phases, and HSE06 perturbation theory for the electronic permittivity, at 0 K, in its magnetic order", "program": "dft", "known_error": "In our tests of this method on magnetic insulators in which HSE06 gave a value, most of them with a U, the electronic permittivity was typically 5% from the measured one (12 crystals, whose mean errors reached 10%), and the static one typically 7% (15, many measured at room temperature, whose mean errors reached 21%)."}, "notes": ["Perturbation theory here doesn't take r²SCAN with spin, so the electronic permittivity is HSE06's, on the same structure.", "The indices and the reflectance, at normal incidence, hold well below the gap and above the vibrations, and the polarisability is by Clausius and Mossotti's relation. A single permittivity is a mean over directions, and the single index and the reflectance follow from the mean electronic permittivity. The principal indices are listed lowest first, and the birefringence is their spread.", "Tensors have x along a and y in the plane of a and b, and a Born tensor is that of the atom at its site's listed position, with a row for each direction of the field. An element's sites are numbered in the structure's order.", "The listed frequencies are harmonic, at Γ and transverse, with each degenerate set given once. Stability away from Γ wasn't calculated.", "The static permittivity is for a cell that keeps its shape, so it leaves out any part from a piezoelectric strain.", "The values leave out spin–orbit coupling.", "The remaining notes are on the crystal's structure and ground state.", "In our tests on oxides, the gap in r²SCAN with a U missed measured ones by 0.5 eV on average, and was about as often too wide as too narrow.", "r²SCAN+U can choose the wrong magnetic order, or give one to a crystal that really has none."], "values": {"static_permittivity": 11.7, "electronic_permittivity": 4.67, "ionic_permittivity": 7.06, "refractive_index": 2.16, "principal_refractive_indices": [2.145, 2.168, 2.168], "birefringence": 0.023, "reflectance_below_the_gap": 0.135, "electronic_polarisability_Å3_per_formula_unit": 14.1, "static_permittivity_tensor": [[10.9, 0, 0], [0, 10.9, 0], [0, 0, 13.5]], "electronic_permittivity_tensor": [[4.7, 0, 0], [0, 4.7, 0], [0, 0, 4.6]], "born_charges_e": [{"site": "Mn", "mean": 2.44, "tensor": [[2.5, 0.11, 0], [-0.11, 2.5, 0], [0, 0, 2.31]]}, {"site": "Cr1", "mean": 3.27, "tensor": [[3.38, -0.28, 0], [0.28, 3.38, 0], [0, 0, 3.05]]}, {"site": "Cr2", "mean": 3.37, "tensor": [[3.15, 0.17, 0], [-0.17, 3.15, 0], [0, 0, 3.82]]}, {"site": "Sn", "mean": 4.05, "tensor": [[4.1, 0.04, 0], [-0.04, 4.1, 0], [0, 0, 3.93]]}, {"site": "O1", "mean": -2.19, "tensor": [[-1.99, -0.02, 0.33], [-0.04, -2.42, -0.69], [0.52, -0.79, -2.17]]}, {"site": "O2", "mean": -2.18, "tensor": [[-2.46, 0.36, -0.45], [0.4, -1.89, 0.54], [-0.43, 0.65, -2.2]]}], "infrared_active_frequencies_cm-1": [166, 206, 213, 248, 298, 346, 349, 378, 389, 414, 470, 478, 480, 522, 546, 601, 609, 655], "permittivity_that_each_adds": [0.21, 0.23, 0.64, 0.41, 0.04, 0.28, 0.92, 0.01, 0.32, 0.07, 0.44, 1.04, 2.02, 0.04, 0.26, 0.04, 0.11, 0.0], "other_optical_frequencies_cm-1": [], "highest_polar_longitudinal_frequency_cm-1": 704}, "structure": {"cell": {"a": 5.184, "c": 13.836}, "sites": [["Mn", "3a", 0, 0, 0], ["Cr", "3a", 0, 0, 0.2136], ["Cr", "3a", 0, 0, 0.7147], ["Sn", "3a", 0, 0, 0.5099], ["O", "9b", 0.0369, 0.3497, 0.7872], ["O", "9b", 0.0584, 0.7022, 0.2837]], "relaxed_in": "r²SCAN+U (U = 1.7 eV on Mn and 1 eV on Cr)", "starting_structure": "a calculated one from the Alexandria database"}, "ground_state": {"method": "r²SCAN+U", "program": "dft", "energy_above_hull_meV_per_atom": 81, "magnetic_order": "ferrimagnetic"}, "notes_on_the_results": {"notes": ["Of the 7.06 that the ions add to the mean permittivity, 2.02 comes from the vibration at 480 cm⁻¹ (kinetic energy 81% O and 16% Cr), 1.04 from that at 478 cm⁻¹ (86% O and 13% Cr) and 0.92 from that at 349 cm⁻¹ (60% O and 40% Cr). The lowest vibration that adds 0.1 or more is at 166 cm⁻¹ (72% Mn and 16% Sn), and adds 0.21. The polar vibrations' mean frequency, weighted by what each adds and taken over inverse squares, is 334 cm⁻¹.", "The lowest optical vibration's kinetic energy is 72% Mn and 16% Sn, and the highest one's 100% O.", "For comparison, the crystal was relaxed again and calculated wholly in PBEsol, with a U of 2.8 eV on Cr and 3.9 eV on Mn. Its volume there is 0.2% smaller. Its gap on the k-mesh is then 1.99 eV. That gives a mean electronic permittivity of 5.74 and a static one of 12.7, with the lowest vibration at 162 cm⁻¹. That relaxation, and any run in PBEsol with phonons or Berry phases, count in this record's times, but not in its values."]}, "run_times": {"this_property": ["r²SCAN+U finite-difference Γ-point phonons with their ground state (10 atoms, 162 k-points, spin-polarised): 1.8 min on 16 vCPUs (AMD EPYC).", "r²SCAN+U single point with Berry-phase polarisation (10 atoms, 6×6×6 k-mesh, spin-polarised): 25 s on 4 vCPUs (Intel Xeon).", "r²SCAN+U single point with Berry-phase polarisation, 20 runs (10 atoms, 6×6×6 k-mesh, spin-polarised): 9 to 41 s each on 16 vCPUs, summing to 6.8 min.", "HSE06 single point (10 atoms, 50 k-points, spin-polarised): 18 s on 16 vCPUs (AMD EPYC).", "HSE06 DFPT permittivity and Born charges with their ground state (10 atoms, 50 k-points, further k-points of its own for the field's response, spin-polarised): 3.2 min on 16 vCPUs (Intel Xeon).", "PBEsol+U single point, 2 runs (10 atoms, spin-polarised): 9 s (98 k-points) and 17 s (7×7×7 k-mesh) on 4 vCPUs (AMD EPYC).", "PBEsol+U relaxation (10 atoms, 98 k-points, spin-polarised, 5 steps): 14 s on 4 vCPUs (AMD EPYC).", "PBEsol+U single point with band energies, 3 runs (10 atoms, 7×7×7 k-mesh, spin-polarised): from 17 s (bands at 7 k-points) to 31 s (bands at 93 k-points) on 4 vCPUs (AMD EPYC), summing to 66 s.", "PBEsol+U DFPT Γ-point phonons, permittivity and Born charges with their ground state (10 atoms, 162 k-points, further k-points of its own for the field's response, spin-polarised): 99 s on 16 vCPUs (Intel Xeon).", "Together these used 3.8 vCPU-hours."]}}